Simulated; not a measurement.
{"formula": "Ti6CoZn5", "space_group": "Immm", "property": "relaxed structure and formation energy", "method": {"name": "r²SCAN", "program": "dft", "known_error": "On magnetic metals in our tests, it missed measured formation enthalpies by 0.08 eV per atom and volumes by 2% on average. Its competing phases and elements may have used any of our builds. Put on one zero, their energies agreed within 0.13 meV per atom in nine of ten, but about one magnetic run in fifty ended in another state."}, "notes": ["A learned potential took the relaxation's first steps, and DFT finished it. No distortion of lower symmetry was looked for, except any that an order of spins or orbitals brings, so the crystal may be unstable against one.", "The hull is built from a list of measured and predicted phases of these elements, in the same method. Most of those were relaxed by a learned potential and then loosely by DFT, which in a few left the potential's cell as it was.", "In our tests the cohesive energies of 22 transition metals missed by 0.4 eV per atom on average, and a compound carries its elements' errors in proportion.", "The states at the Fermi level are averaged over about 0.1 eV.", "A label such as Ti1 counts that element's sites, in the structure's order.", "The formation energy is relative to ω-Ti (lower in r²SCAN than its usual form), ferromagnetic fcc Co (lower in r²SCAN than its usual form) and hcp Zn.", "Our list of phases has no other structure of this formula, so none was compared.", "r²SCAN puts the magnetic metals Cr, Fe and Co too low in energy beside many of their compounds, so one that has been made can seem unstable, most of all where that element is among its competing phases. In our tests, the formation energies of CoSb, Co₂P, Zr₂Co, HfCo₂, FeGe, FeSi and Cr₃Si lay about 0.1 to 0.2 eV per atom above measured ones, but those of Pt's alloys with Cr or Fe (CrPt₃, FePt, FePt₃ and Fe₃Pt) lay about as far below.", "r²SCAN can give a metal moments that are too large, or that the real one lacks, and can choose the wrong order."], "caution": "Some of these results are doubtful; see the notes after them.", "values": {"formation_energy_eV_per_atom": -0.246, "energy_above_hull_meV_per_atom": 41, "cohesive_energy_eV_per_atom": 3.59, "band_gap_eV": 0.0, "states_at_fermi_level_per_eV_per_atom": 0.42, "unenhanced_sommerfeld_coefficient_mJ_per_K2_per_mol_of_atoms": 0.99, "density_g_per_cm3": 6.21, "volume_Å3_per_atom": 15.01, "magnetic_order": "antiferromagnetic", "kind_of_order_is_decided_in_this_method": true, "net_moment_μB_per_formula_unit": 0.0, "dimensions_of_bonding": 3, "is_polar": false, "nearest_neighbours_Å": {"Ti–Co": 2.62, "Ti–Zn": 2.67}, "neighbours": {"Ti1": "2 Co at 2.65 Å, 6 Zn (2 at 2.68, 2 at 2.73 and 2 at 2.74 Å) and 6 Ti (1 at 2.98, 4 at 3.06 and 1 at 3.26 Å)", "Ti2": "1 Co at 2.62 Å, 7 Zn (3 at 2.67, 1 at 2.71 and 3 at 2.72 Å) and 6 Ti at 3.04 to 3.20 Å", "Co": "8 Ti (4 at 2.62 and 4 at 2.65 Å) and 6 Zn (2 at 3.12 and 4 at 3.13 Å)", "Zn1": "8 Ti (4 at 2.67 and 4 at 2.74 Å), 4 Zn at 3.10 Å and 2 Co at 3.12 Å", "Zn2": "8 Ti (4 at 2.67, 2 at 2.68 and 2 at 2.72 Å), 4 Zn (2 at 3.07 and 2 at 3.12 Å) and 2 Co at 3.13 Å", "Zn3": "8 Ti (2 at 2.71, 4 at 2.72 and 2 at 2.73 Å) and 6 Zn (2 at 3.07, 2 at 3.10 and 2 at 3.12 Å)"}, "lowest_mixture_of_other_formulas": [{"formula": "TiZn", "space_group": "P4/mmm", "share_of_atoms": 0.833, "formation_energy_eV_per_atom": -0.263, "structure_is_by_analogy": true}, {"formula": "TiCo", "space_group": "Pm-3m", "share_of_atoms": 0.167, "formation_energy_eV_per_atom": -0.408, "structure_is_from": "the Materials Project"}], "energy_above_that_mixture_meV_per_atom": 41}, "structure": {"cell": {"a": 4.395, "b": 6.238, "c": 13.138}, "sites": [["Ti", "4g", 0, 0.2388, 0], ["Ti", "8l", 0, 0.2562, 0.3374], ["Co", "2b", 0, 0.5, 0.5], ["Zn", "2c", 0.5, 0.5, 0], ["Zn", "4i", 0, 0, 0.17], ["Zn", "4j", 0.5, 0, 0.3333]], "relaxed_in": "r²SCAN", "before_relaxation": {"source": "a calculated one from the Alexandria database", "space_group": "Immm", "cell": {"a": 4.419, "b": 6.246, "c": 13.202}, "sites": [["Ti", "4g", 0, 0.239, 0], ["Ti", "8l", 0, 0.2577, 0.3392], ["Co", "2b", 0, 0.5, 0.5], ["Zn", "2c", 0.5, 0.5, 0], ["Zn", "4i", 0, 0, 0.1738], ["Zn", "4j", 0.5, 0, 0.3329]]}}, "notes_on_the_results": {"notes": ["In its magnetic order, a distortion strains the crystal by up to 0.2% and shifts atoms by up to 0.03 Å, which is averaged out in the structure that is given."]}, "run_times": {"relaxation_and_ground_state": ["The learned potential PET-OMat, first guess at the structure, which DFT may not use (12 atoms): 10 s on 4 vCPUs (AMD EPYC).", "r²SCAN single point, 2 runs (12 atoms): 12 s (243 k-points, light settings) and 18 s (48 k-points, spin-polarised) on 4 vCPUs (AMD EPYC).", "r²SCAN single point, 13 runs (spin-polarised): from 9 s (12 atoms, 300 k-points, light settings) to 68 s (24 atoms, 288 k-points) on 16 vCPUs (AMD EPYC), summing to 6.0 min.", "r²SCAN relaxation, 3 runs (spin-polarised): from 20 s (12 atoms, 192 k-points, 5 steps) to 71 s (24 atoms, 120 k-points, 6 steps) on 16 vCPUs, summing to 2.6 min.", "r²SCAN single point with band energies (24 atoms, 288 k-points, bands at 196 k-points, spin-polarised): 92 s on 16 vCPUs (AMD EPYC).", "Together these used 2.8 vCPU-hours."]}}